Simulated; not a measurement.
{"formula": "SrRhC2", "space_group": "P4_1", "property": "optical response and colour of a metal", "method": {"name": "r²SCAN", "program": "dft", "known_error": "In our tests on 21 metals, its reflectance near 633 nm missed the measured one by 4 percentage points in the median, but by 19 to 28 in copper, TiN and AuAl₂, and in an earlier test by 38 in VN."}, "notes": ["The spectrum is that of independent particles, without local fields or spin–orbit coupling. The free electrons' damping isn't calculated, but taken as 0.1 eV. The transitions between bands are smeared by 0.1 eV, and their lifetimes, which would smooth peaks and dips, are left out.", "A reflectance is a flat surface's at normal incidence, and the colour is that of its mirror reflection in daylight. They and ε are means over polarisations. The film is free-standing and has that mean ε, and the sunlight is AM1.5G. The sphere is far smaller than the wavelength, and a value for a range is a mean over photon energy. The dip is the lowest clear local minimum from 390 to 750 nm, and its place is only rough.", "The lowest plasmon is taken as the first energy at which ε₁ rises through zero with an ε₂ under 2, or under 5 if that zero is sharp. The strongest peak of energy loss can lie far higher. Over 8 eV ε₁ often grazes zero, so the plasmon can be many eV wide, and another zero could have counted. Its energy hasn't been tested against measurement."], "values": {"unscreened_plasma_energy_of_free_electrons_eV": 2.66, "least_unscreened_plasma_energy_over_polarisations_eV": 2.13, "polarisation_of_plasmon_and_onset": "along c", "lowest_plasmon_eV": 12.55, "interband_onset_eV": null, "reflectance_percent": {"450 nm": 37, "550 nm": 35, "633 nm": 32, "650 nm": 32}, "permittivity_at_633_nm": {"ε1": 5.1, "ε2": 7.8}, "dip_in_reflectance": {"wavelength_nm": 620, "reflectance_percent": 31}, "interband_ε2": {"0.5 eV": 52, "0.75 eV": 18, "1 eV": 8.4, "1.25 eV": 7.1, "1.5 eV": 7.6, "2 eV": 7.7, "3 eV": 9.4, "5 eV": 4.4}, "colour_CIELAB": {"L*": 65, "a*": -2, "b*": -3, "C*": 4}, "sunlight_absorbed_by_an_opaque_piece_percent": 60, "daylight_through_a_10_nm_film_percent": 43, "width_of_hyperbolic_range_eV": 0.0, "absorption_of_a_small_sphere_in_water_um2_per_um3": {"400 to 700 nm": 16, "700 to 1350 nm": 9.9}, "mean_interband_ε2_from_800_to_2500_nm": 15}, "structure": {"cell": {"a": 4.081, "c": 14.785}, "sites": [["Sr", "4a", 0.1463, 0.1494, 0], ["Rh", "4a", 0.3506, 0.3579, 0.5955], ["C", "4a", 0.133, 0.647, 0.1368], ["C", "4a", 0.325, 0.6628, 0.2098]], "relaxed_in": "r²SCAN", "starting_structure": "a calculated one from the Alexandria database"}, "ground_state": {"method": "r²SCAN", "program": "dft", "energy_above_hull_meV_per_atom": 53, "magnetic_order": "none"}, "notes_on_the_results": {"notes": ["The free electrons' plasma energy is 2.66 eV (2.1 across c and 3.5 along c). The plasmon is given for light polarised along c, where the crystal conducts best. That polarisation's ε₁ first rises through zero at 1.41 eV, but with an ε₂ of 8.2 that is too damped to count as a plasmon. The lowest zero that is sharp, or has little loss, is the plasmon at 12.55 eV.", "Up to 8 eV, the mean ε₂ of the transitions between bands has local peaks of 52 at 0.5 eV and 10 at 2.8 eV. For light polarised along c, the ε₂ of the transitions between bands is already over 1 at 0.3 eV, the lowest energy that is looked at, so no onset is given. A clear window, in which it stays under 1 just above the plasmon, is looked for only where the plasmon lies under 5 eV.", "At 633 nm, depending on the polarisation, it reflects 31% across c and 33% along c, a contrast of 3 points by the unrounded values.", "Between 0.5 and 5 eV, a small sphere of it in water absorbs with its most prominent peak at 4.96 eV, where its cross-section for each volume is 72 μm² per μm³ and ε is −1.6 + 5.0i for the polarisation that absorbs most. The sphere's plasmon needs ε₁ near −3.5 and a small ε₂.", "From 4.23 eV to 5.46 eV, ε₁ is negative for one polarisation and positive for another, and that is the widest of several such stretches. But to count as hyperbolic it has to be larger in size than ε₂ in both, and no such range is 0.05 eV wide. Within that stretch it comes nearest at 5.03 eV, where ε is 1.0 + 4.2i across c and −1.1 + 4.6i along c."]}, "run_times": {"this_property": ["r²SCAN single point with independent-particle optics (16 atoms, 256 k-points, 128-point k-mesh for the optics, 186 bands, k·p interpolation between the k-points): 3.2 min on 4 vCPUs (Intel Xeon)."]}}